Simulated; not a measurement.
{"formula": "Y2O2Te", "space_group": "I4/mmm", "property": "point defect", "of": {"defect": "Co on Y's site"}, "method": {"name": "r²SCAN supercell at one k-point, searched from several starting structures in PBEsol, corrected for its size, and set against HSE06's band edges", "program": "VASP 6.6.1, with our DFT code for the band edges and the permittivity, and pydefect 0.10.1 for the correction", "known_error": "Twenty-nine levels of Ti to Cu, nearly all in tetrahedral semiconductors, were 0.2 eV from measured ones on average, but both in gaps of over 3.5 eV were 0.8 too high; formation energies were 0.5 eV off for Schottky and Frenkel pairs, nearly all in halides, and a like calculation of neutral oxygen vacancies was 0.8 eV off."}, "notes": ["Charges from +2 to −2 were calculated, in a supercell of 60 atoms whose images lie 11.1 Å apart. There, at one mean-value k-point, away from Γ, VASP relaxed 27 defect structures with PBEsol, and then, with r²SCAN, the best at each charge that the defect held. A relaxation stops, often at its first step in the second functional, once it is predicted to gain under 4 meV more in the first or 8 meV in the second, and that gain is counted. One that runs out of steps may have up to 50 meV left. The size correction (after Kumagai and Oba) uses a static permittivity of 14 to 28 by axis.", "O₂ is taken as no richer than at 1000 K and 1 bar, and all else is at 0 K.", "An electron that might trap itself beside it wasn't sought. Only the nearest neighbours are listed, so longer bonds may be left out.", "The remaining notes are on the crystal's structure and ground state.", "The gap in r²SCAN is typically 20 to 30% too narrow, by our tests."], "caution": "Some of these results are doubtful; see the notes after them.", "values": {"host_band_gap_eV": 1.65, "stable_charges": null, "transition_levels": [{"charges": "0/-1", "above_valence_band_eV": null, "below_conduction_band_eV": null}], "formation_energy_with_fermi_level_at_valence_band_top_eV": {"0": null, "-1": 2.61, "-2": 4.28}, "formation_energy_with_fermi_level_in_mid_gap_eV": 1.79, "growth_for_these_energies": {"favours_the_defect": "most", "chemical_potentials_from_elements_at_0_K_eV": {"Co": 0.0, "Y": -4.68}, "in_equilibrium_with": ["elemental Co", "solid Y₂O₃ from the Materials Project", "solid CoTe₂ from the Materials Project"]}, "unpaired_electrons": {"-1": 3}}, "structure": {"cell": {"a": 3.924, "c": 12.464}, "sites": [["Y", "4e", 0, 0, 0.3367], ["O", "4d", 0, 0.5, 0.25], ["Te", "2a", 0, 0, 0]], "relaxed_in": "r²SCAN", "starting_structure": "a calculated one from the Materials Project"}, "ground_state": {"method": "r²SCAN", "program": "our DFT code", "energy_above_hull_meV_per_atom": 0, "magnetic_order": "none"}, "notes_on_the_results": {"notes": ["Aligned by the mean electrostatic potential, HSE06's valence-band top lies 0.23 eV below r²SCAN's, and its conduction-band bottom 0.01 eV below r²SCAN's, whose gap is 1.43 eV with the supercell's settings. These values leave out spin–orbit coupling, which narrows the ground state's gap by 0.02 eV. Unless it is said below, a deep level stays put while those edges move, so its depth changes by that edge's shift.", "The level (0/−1) isn't given: a further hole may well be held like the one before it, but this method can't show how deeply. Whatever that state's energy, the charges +1 and −1 cross 0.24 eV above the valence-band top and 1.41 eV below the conduction-band bottom, so the acceptor level is at least that deep.", "At a charge of −1, with three unpaired electrons and 89% of the atoms' spin on one Co, it has 4 O at 2.00 Å, where Y had 4 O at 2.24 Å, and lies 0.8 Å off the site. At a charge of +1, with three unpaired electrons and 90% of the atoms' spin on one Co, it has 4 O at 2.01 to 2.05 Å, where Y had 4 O at 2.24 Å, and lies 0.6 Å off the site, and 3 Te atoms have moved 0.6 to 0.8 Å towards the defect's site, and two Te have formed a bond of 3.07 Å.", "At a charge of −1 and −2 at least one starting structure didn't settle, or rearranged the whole cell, and is left out. Where Co has a partly filled d or f shell, its levels are less sure, since r²SCAN misplaces such a shell. At a charge of +2 a state with two unpaired electrons lay lowest in PBEsol, but had some of its charge in a band. So the one that was kept, with no unpaired electrons, may be an excited state, and that charge more stable than it seems.", "These further numbers aren't settled. A state at a charge of 0 isn't counted, since some of the charge is in a band. If it is counted, then by r²SCAN's own states, at +2, +1, 0, −1 and −2, the metastable (0/−1) lies 0.02 eV above the valence-band top. A carrier in a wide orbital is counted from its band edge there, and moves with it from r²SCAN to HSE06. The energy of so spread a hole depends on the cell. At its one k-point, the perfect crystal's highest filled level lies 0.17 eV below the valence-band top.", "Whether a charge more positive than 0 is stable isn't known, since that turns on an energy that this method can't give.", "These numbers aren't settled, and are only for information. The charges that came out stable are +1 and −1. With the Fermi level at the valence-band top, the formation energy came out at 3.53 eV at a charge of +2, 2.14 eV at +1 and 2.60 eV or less at 0. A bound isn't a run's energy, but that of the next charge with a weakly bound carrier added. Counted from the valence-band top, the runs put the level (+1/−1) at 0.24 eV."]}, "run_times": {"this_property": ["Our DFT code, r²SCAN single point (5 atoms, 100 k-points): 4 s on 4 vCPUs (AMD EPYC).", "Our DFT code, HSE06 single point with band energies (5 atoms, 147 k-points, bands at 4 k-points): 6.1 min on 16 vCPUs (AMD EPYC).", "Our DFT code, r²SCAN single point with band energies (5 atoms, 243 k-points, bands at 4 k-points): 5 s on 4 vCPUs (AMD EPYC).", "Our DFT code, r²SCAN DFPT Γ-point phonons, permittivity and Born charges with their ground state (5 atoms, 147 k-points, further k-points of its own for the field's response): 34 s on 4 vCPUs (AMD EPYC).", "pydefect, finite-size charge corrections, 28 runs: 2 to 7 s each on 4 vCPUs, summing to 78 s.", "Its runs, timed or not, include those on the perfect crystal, and any on an element, but not those behind its hull of competing phases."]}}